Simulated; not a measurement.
{"formula": "La3CeCu2O8", "space_group": "P4mm", "property": "orbital make-up of the electronic states", "method": {"name": "r²SCAN+U (U = 1 eV on Ce), with Löwdin's projections of the states", "program": "dft", "known_error": "We haven't tested it with a U on an f shell, and without a U another choice of orbitals often changes a share by 10 to 60% of itself, and typically moves a centre by 0.1 eV, or by 0.3 for an early metal's d and 0.7 for a metal's p."}, "notes": ["The DFT code projects the states on free atoms' orbitals, made orthogonal by Löwdin's method, and our own script averages over energy, so counts and shares are approximate.", "A shell's centre is the mean energy of the middle 80% of its filled states, over all its element's atoms, and its marks are the means around their 10% and 90% points. Its count includes its share of the bonds, so a formally empty shell has one too.", "What a shell has below the lowest energy that is counted, as in the 2s bands of N, O and F, is left out, so its count can be short.", "Energies are from the Fermi level, and states are counted down to −12 eV. A shell may have gaps between its marks, so its centre is a mean and needn't be a level. Weight in a distant band can pull a mark far out, and the centre too.", "The U lowers the filled states of the shell that it acts on and raises the empty ones, so these figures depend on its size.", "Densities of states are of both spins, and are converged to about 5%, except beside narrow peaks and in dips. Those at the Fermi level are averaged over about 0.1 eV, so beside a steep edge they take in its tail.", "The rest of the states lies in shells that aren't named, such as most elements' outer s, or in no orbital, as between the atoms. Most metals' empty p shells aren't projected on, so their neighbours' counts and shares take in part of that weight.", "The d shells of La and Ce are wide enough to take in part of the neighbours' states, so their weight in the filled states and at the Fermi level can be too high.", "The f shell of La is empty in the free atom, so its count is mixed in from other states, and its weight in the filled states and at the Fermi level depends much on the projection.", "These states are calculated without spin–orbit coupling, which would split Ce 4f.", "The remaining notes are on the crystal's structure and ground state.", "r²SCAN binds monovalent Cu in oxides too weakly against divalent Cu and the metal, by about 0.1 eV for each Cu atom in our test against measurement. So it makes Cu₂O unstable against CuO and Cu, though the real one is stable.", "r²SCAN+U can choose the wrong magnetic order, or give one to a crystal that really has none."], "caution": "The crystal's structure or ground state is in some doubt; see the notes after the results.", "values": {"filled_shells": {"La 5d": {"electrons_per_atom": 1.2, "centre_eV": -3.8, "lower_mark_eV": -5.2, "upper_mark_eV": -2.5}, "La 4f": {"electrons_per_atom": 0.2, "centre_eV": -2.78, "lower_mark_eV": -4.2, "upper_mark_eV": -1.8}, "Ce 5d": {"electrons_per_atom": 1.4, "centre_eV": -4.32, "lower_mark_eV": -5.5, "upper_mark_eV": -2.8}, "Ce 4f": {"electrons_per_atom": 0.9, "centre_eV": -1.95, "lower_mark_eV": -3.9, "upper_mark_eV": 0.0}, "Cu 3d": {"electrons_per_atom": 9.4, "centre_eV": -2.72, "lower_mark_eV": -4.9, "upper_mark_eV": -1.4}, "O 2p": {"electrons_per_atom": 4.8, "centre_eV": -3.5, "lower_mark_eV": -5.4, "upper_mark_eV": -1.9}}, "states_at_the_fermi_level_per_eV_per_atom": 0.26, "mean_states_per_eV_per_atom_in_ranges_from_the_fermi_level": {"−1.5 to 0 eV": 0.14, "−0.3 to 0 eV": 0.16, "0 to 0.3 eV": 0.24, "0 to 1.5 eV": 0.63}, "shares_at_the_fermi_level_percent": {"Ce 4f": 66, "Cu 3d": 17, "O 2p": 14, "the rest": 3}, "states_at_the_fermi_level_per_eV_per_atom_of_its_element": {"La 5d": 0.004, "La 4f": 0.002, "Ce 5d": 0.008, "Ce 4f": 2.34, "Cu 3d": 0.31, "O 2p": 0.061}}, "structure": {"cell": {"a": 3.986, "c": 12.359}, "sites": [["La", "1a", 0, 0, 0], ["La", "1a", 0, 0, 0.2921], ["La", "1b", 0.5, 0.5, 0.4994], ["Ce", "1b", 0.5, 0.5, 0.7909], ["Cu", "1a", 0, 0, 0.6555], ["Cu", "1b", 0.5, 0.5, 0.1418], ["O", "2c", 0.5, 0, 0.1403], ["O", "2c", 0.5, 0, 0.3972], ["O", "2c", 0.5, 0, 0.6568], ["O", "2c", 0.5, 0, 0.8876]], "relaxed_in": "r²SCAN+U (U = 1 eV on Ce)", "starting_structure": "a guess, made by putting other elements into another crystal's structure, and relaxing or resizing it with learned potentials"}, "ground_state": {"method": "r²SCAN+U", "program": "dft", "energy_above_hull_meV_per_atom": 22, "magnetic_order": "ferromagnetic", "kind_of_order_is_decided_in_this_method": false}, "notes_on_the_results": {"notes": ["Within 1.5 eV of the Fermi level the density of states, per eV and atom and averaged over about 0.1 eV, is highest (1.94) at +1.25 eV. It stays above half of that from +1.02 to +1.43 eV. Within 1.5 eV of the Fermi level it is lowest (0.070) at +0.50 eV.", "The remaining notes are on the crystal's structure and ground state.", "The magnetic order is undecided, since the lowest states are too close to rank with confidence.", "The electrons with a U may settle in several states, and this is the lowest that a search found in this cell.", "The crystal comes out as a metal with its U, which suits insulators: a U favours moments, and an order of charges or orbitals that would open a gap can be missed."]}, "run_times": {"this_property": ["r²SCAN+U single point with density of states, 2 runs (14 atoms, 1,734-point k-mesh for the density of states, spin-polarised): 2.9 min (980 k-points) and 4.1 min (243 k-points) on 16 vCPUs."]}}